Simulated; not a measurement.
{"formula": "Sr2Si", "space_group": "Fm-3m", "property": "band gap", "method": {"name": "HSE06, without phonons or spin–orbit coupling, but for the values that name the coupling", "program": "dft"}, "structure": {"cell": {"a": 7.629}, "sites": [["Sr", "8c", 0.25, 0.25, 0.25], ["Si", "4a", 0, 0, 0]], "relaxed_in": "r²SCAN", "starting_structure": "a calculated one from the Alexandria database"}, "values": {"band_gap_eV": 0.77, "gap_type": "direct", "valence_top_at": "X", "conduction_bottom_at": "X", "least_direct_gap_eV": 0.77, "band_gap_with_spin_orbit_eV": 0.74}, "ground_state": {"method": "r²SCAN", "program": "dft", "energy_above_hull_meV_per_atom": 6, "band_gap_eV": 0.54, "magnetic_order": "none"}, "notes_on_the_results": {"notes": ["The gap with spin–orbit coupling is HSE06's, less the 0.03 eV that the coupling takes from the gap in r²SCAN on this structure.", "The remaining notes are on the crystal's structure and ground state.", "The crystal lies 6 meV per atom above another structure of this formula, a measured one (COD 1520913) in space group Pnma."], "on_the_method": {"known_error": "In our tests on 27 semiconductors to which it gave under 1 eV, HSE06 missed the measured gap by 0.2 eV on average."}}, "run_times": {"this_property": ["HSE06 single point with band energies (3 atoms, 5×5×5 k-mesh, bands at 3 k-points): 11 s on 16 vCPUs (AMD EPYC).", "r²SCAN+SOC single point with band energies (3 atoms, 5×5×5 k-mesh, with a search for the band edges over many further k-points): 9 s on 4 vCPUs (AMD EPYC).", "Together these used 3.5 vCPU-minutes.", "Of these, the runs added for a study of the band edges with spin–orbit coupling (methods run: r²SCAN+SOC) used 36 vCPU-seconds.", "A calculation may also rest on runs that weren't added for it."]}}